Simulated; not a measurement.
{"formula": "Sr4RhO6", "space_group": "R-3c", "property": "band gap and magnetic moments under pressure", "method": {"name": "r²SCAN, from cells of slightly less and more volume with the shape and atoms relaxed, at 0 K", "program": "dft", "known_error": "In our tests of r²SCAN on nine mostly stiff crystals without moments, the gap's dE/d ln V was on average 1.0 eV from the measured one and its dE/dP 7 meV per GPa, though a soft crystal's error per GPa can be many times that, and those tests say nothing of a magnet's slopes."}, "notes": ["The remaining notes are on the crystal's structure and ground state.", "r²SCAN can choose the wrong magnetic order, or give one to a crystal that really has none."], "caution": "Some of these results are doubtful; see the notes after them.", "structure": {"cell": {"a": 9.725, "c": 11.852}, "sites": [["Sr", "6a", 0, 0, 0.25], ["Sr", "18e", 0.3677, 0, 0.25], ["Rh", "6b", 0, 0, 0], ["O", "36f", 0.0267, 0.1842, 0.4009]], "relaxed_in": "r²SCAN", "starting_structure": "a calculated one from the Materials Project"}, "values": {"gap_slope_with_pressure_meV_per_GPa": -11.3, "gap_slope_with_log_volume_eV": 1.17, "least_direct_gap_slope_with_log_volume_eV": 0.91, "log_moment_slope_with_log_volume": 0.13, "hydrostatic_bulk_modulus_GPa": 104}, "ground_state": {"method": "r²SCAN", "program": "dft", "energy_above_hull_meV_per_atom": 0, "band_gap_eV": 0.11, "magnetic_order": "ferromagnetic", "kind_of_order_is_decided_in_this_method": false}, "notes_on_the_results": {"notes": ["With 1% less and more volume (steps of 0.01 in ln V), and the shape and atoms relaxed, in the same magnetic order, the pressure changes by +1.06 and −1.02 GPa, which is a bulk modulus of 104 GPa. Each 1% of volume changes a by 0.37% and c by 0.26%.", "The r²SCAN gap changes by −12 meV when squeezed and by +12 meV when stretched, so dE/d ln V is 1.17 eV and dE/dP is −11.3 meV per GPa.", "The least direct gap changes by −9 meV when squeezed and by +9 meV when stretched, so its dE/d ln V is 0.91 eV and its dE/dP is −8.7 meV per GPa.", "The integral of the spin density's size, which is 0.10 μB per atom, changes by −0.13% when squeezed and by +0.13% when stretched, so d ln m/d ln V is 0.13. The net moment doesn't change.", "A slope of under 1 eV in the volume is within the method's error, so even its sign is unsure.", "The remaining notes are on the crystal's structure and ground state.", "The magnetic order is undecided, since the lowest states are too close to rank with confidence.", "A distortion to a lower symmetry strains the crystal by up to 0.8% and shifts atoms by up to 0.04 Å, which is averaged out in the structure that is given.", "Without a U, the gap in r²SCAN of a compound with moments on an open d shell can be several times too narrow.", "The ground state leaves out spin–orbit coupling, which is strong on Rh, and can change or remove the moments, and with them the order and any gap."]}, "run_times": {"this_property": ["r²SCAN relaxation in a fixed cell, 7 runs (22 atoms, 128 k-points, spin-polarised): from 22 s (1 step) to 67 s (5 steps) on 16 vCPUs (AMD EPYC), summing to 5.0 min.", "r²SCAN single point with band energies, 3 runs (22 atoms, 128 k-points, bands at 131 k-points, spin-polarised): 34 to 38 s each on 16 vCPUs (AMD EPYC), summing to 1.8 min.", "Together these used 1.8 vCPU-hours."]}}